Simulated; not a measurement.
{"formula": "ThSi", "space_group": "Pnma", "property": "relaxed structure and ground state", "method": {"name": "r²SCAN-L", "program": "VASP 6.6.1", "in_general": "The crystal is relaxed with density functional theory in VASP, a plane-wave PAW code, using r²SCAN-L, a meta-GGA functional that takes the density's Laplacian in place of the orbitals' kinetic energy, with spin. DFT starts from a learned potential's guess (PET-MAD or PET-OMat) where that lies near the starting structure, and from the starting structure too where the guess goes far. A few collinear magnetic orders are tried wherever a moment survives, and the relaxation keeps the starting symmetry unless such an order lowers it. All this is at 0 K, for perfectly ordered crystals, without zero-point energy, spin–orbit coupling, a Hubbard U or long-range dispersion forces. VASP gives the energies, forces and stresses, and our own optimiser moves the atoms and the cell, with the stress corrected for the finite cutoff. With moments it converges badly in VASP at these settings. In our tests on 16 small magnets a tenth of its runs failed, and only four crystals had a result after four or more hours on 16 CPUs. Four elements that it doesn't take here converged in it to energies that seem too low by over 0.1 eV per atom, and a compound could do the same.", "caveats": ["In our tests this functional took one or more elements, which it isn't run on, to energies that seem too low by over 0.1 eV per atom. A compound could do the same."]}, "notes": ["Thorium has no stable isotope, so this crystal is radioactive."], "structure": {"cell": {"a": 7.957, "b": 4.153, "c": 5.917}, "sites": [["Th", "4c", 0.1804, 0.25, 0.1248], ["Si", "4c", 0.0387, 0.25, 0.6298]], "relaxed_in": "r²SCAN-L", "starting_structure": "a measured one from the Crystallography Open Database", "before_relaxation": {"space_group": "Pnma", "cell": {"a": 7.88, "b": 4.15, "c": 5.89}, "sites": [["Th", "4c", 0.18, 0.25, 0.13], ["Si", "4c", 0.03, 0.25, 0.61]]}}, "values": {"volume_Å3_per_atom": 24.44, "density_g_per_cm3": 8.84, "formation_energy_eV_per_atom": -0.689, "band_gap_eV": 0.0, "magnetic_order": "none"}, "measured": ["Measured at an unlisted temperature: a = 7.880 Å, b = 4.150 Å and c = 5.890 Å (Jacobson et al., Journal of the American Chemical Society 78, 4850, 1956; COD 4124657). The relaxed volume is 1.5% larger. In the measured cell, the relaxed fractional coordinates put every atom within 0.14 Å of its measured place. One Si atom's 2 nearest Si in the measured crystal lie at a mean of 2.49 Å, and in the relaxed one the same atoms lie at a mean of 2.66 Å. Either the calculation or the measurement may be at fault, since published coordinates are often much less sure than the cell."], "notes_on_the_results": {"notes": ["Relaxed ThSi: space group Pnma, 8 atoms in the primitive cell, 24.44 Å³ per atom, 8.84 g/cm³", "Neighbours: Th has 7 Si at 3.05 to 3.22 Å and 6 Th (4 at 3.78 and 2 at 3.84 Å). Si has 2 Si at 2.66 Å (103° apart) and 7 Th at 3.05 to 3.22 Å.", "Formation energy: −0.689 eV per atom, from fcc Th (space group Fm-3m) and Si (space group Fd-3m).", "Magnetism: no moments. No lower state came from starting with parallel spins.", "Band gap (r²SCAN-L): none, so it is a metal. The density of states at the Fermi level, averaged over about 0.1 eV, is 0.58 per eV per atom."]}, "run_times": {"this_calculation": ["VASP, r²SCAN-L single point, 3 runs (8 atoms, light settings): from 3.4 min (120 k-points) to 18 min (120 k-points, spin-polarised) on 4 vCPUs (AMD EPYC), summing to 35 min.", "VASP, r²SCAN-L single point (8 atoms, 240 k-points): 6.7 min on 16 vCPUs (Intel Xeon).", "The learned potential PET-OMat, finite-difference Hessian to precondition DFT's relaxation (8 atoms): 9 s on 4 vCPUs (Intel Xeon).", "VASP, r²SCAN-L relaxation (8 atoms, 108 k-points, 5 steps): 8.1 min on 16 vCPUs (AMD EPYC).", "VASP, r²SCAN-L single point with band energies (8 atoms, 240 k-points, bands at 135 k-points): 5.0 min on 16 vCPUs (AMD EPYC).", "Together these used 7.6 vCPU-hours."]}}